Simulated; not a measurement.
{"material": "Ce(001) on NbB(010) (CrB structure)", "family": "metal films on borides", "design": {"metal": "Ce(001)", "substrate": "NbB(010)"}, "method": "The DFT code. r²SCAN+rVV10 with PAW at 450 eV, with spin where the film is Fe, Co, Ni or Cr. A film of four planes (six for Ga, Sb and Bi) is strained to share a cell with the ceramic's slab, usually of up to 140 atoms. PET-MAD picks the best of 16 placings, and DFT relaxes the ceramic's upper half and the film's two nearest planes, with the rest of the film rigid. Each material's crystal and surface energy were calculated once beforehand, and aren't among a design's timed runs.", "check_against_measurements": {"summary": "The work of adhesion was compared with published wetting, mostly read at second hand (Samsonov 1973, Passerone 2006 and 2007, and others). Nearly all is of liquid drops, whose works were divided by 0.78, the median ratio of the liquids' measured tensions to the calculated surface energies. On 18 pairs, changes were 1.21 J/m² off, against 1.36 for predicting none. All 18 were calculated to wet fully, though 13 were measured at over 90°, perhaps on oxidised faces. Each value is then twice the metal's surface energy, whatever the substrate. With one disputed pair, Cu on TiB₂, the method is no better than predicting no change. The height is unchecked. Those pairs are all on TiB₂, ZrB₂ and HfB₂, so the other borides are unchecked, as are films of Sb, Bi and compounds.", "properties": {"work of adhesion": {"bar": "missed, with an error in a change of 1.21 J/m² where at most 0.45 was allowed, and 55% of signs right where 80% were needed", "least_change_taken_as_resolved": "1.3 J/m²"}}}, "no_result": "A structure did not settle.", "run_times": ["search of a film's placings with PET-MAD (108 atoms): 109 s on 16 vCPUs (AMD EPYC).", "r²SCAN+rVV10 relaxation of a slab, 8 runs (36 to 108 atoms): 1,750 to 6,162 s each on 16 vCPUs (Intel Xeon).", "r²SCAN+rVV10 relaxation of a slab (72 atoms): 88 s on 16 vCPUs (Intel Xeon)."]}